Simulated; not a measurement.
{"formula": "Rb3Bi2ScSe6", "space_group": "C2/m", "property": "relaxed structure and formation energy", "method": {"name": "r²SCAN+rVV10", "program": "dft"}, "notes": ["A learned potential took the relaxation's first steps, and DFT finished it. No distortion of lower symmetry was looked for, except any that an order of spins or orbitals brings, so the crystal may be unstable against one.", "The values with spin–orbit coupling rest on a further run, with no atom moved. All the others leave it out. In our tests on four compounds of Pb, formation energies lay 0.12 eV per atom below measured enthalpies on average without the coupling, and 0.03 below with it.", "The hull is built from a list of measured and predicted phases of these elements, in the same method. Most of those were relaxed by a learned potential and then loosely by DFT, which in a few left the potential's cell as it was.", "In our tests the cohesive energies of 22 transition metals missed by 0.4 eV per atom on average, and a compound carries its elements' errors in proportion.", "Without spin–orbit coupling, which lowers free atoms of Tl, Pb, Bi and Po, the cohesive energy is too high.", "A label such as Rb1 counts that element's sites, in the structure's order.", "The formation energy is relative to bcc Rb, rhombohedral Bi, hcp Sc (ferromagnetic in r²SCAN+rVV10, unlike the real metal; the moments lower that metal by about 40 meV per Sc atom) and trigonal Se.", "Our list of phases has no other structure of this formula, so none was compared.", "Without spin–orbit coupling, the gap in r²SCAN+rVV10 of a compound of Pb, Bi or Po can be far wider than the real one, as it is in PbTe and Bi₂Te₃.", "With spin–orbit coupling a gap in r²SCAN+rVV10 is usually too narrow, so it needn't be nearer the real one than the gap without."], "structure": {"cell": {"a": 7.29, "b": 12.615, "c": 8.235, "beta": 107.14}, "sites": [["Rb", "2a", 0, 0, 0], ["Rb", "4g", 0, 0.3268, 0], ["Bi", "4h", 0, 0.1659, 0.5], ["Sc", "2d", 0, 0.5, 0.5], ["Se", "4i", 0.2527, 0, 0.6997], ["Se", "8j", 0.2225, 0.343, 0.6969]], "relaxed_in": "r²SCAN+rVV10", "before_relaxation": {"source": "a calculated one from the Alexandria database", "space_group": "C2/m", "cell": {"a": 7.388, "b": 12.793, "c": 8.342, "beta": 107.19}, "sites": [["Rb", "2a", 0, 0, 0], ["Rb", "4g", 0, 0.3278, 0], ["Bi", "4h", 0, 0.166, 0.5], ["Sc", "2d", 0, 0.5, 0.5], ["Se", "4i", 0.2523, 0, 0.6966], ["Se", "8j", 0.2216, 0.3432, 0.6948]]}}, "values": {"formation_energy_eV_per_atom": -1.23, "energy_above_hull_meV_per_atom": 3, "cohesive_energy_eV_per_atom": 3.56, "band_gap_eV": 1.97, "gap_is_direct": false, "least_direct_gap_eV": 2.03, "density_g_per_cm3": 5.48, "volume_Å3_per_atom": 30.15, "magnetic_order": "none", "formation_energy_with_spin_orbit_eV_per_atom": -1.178, "band_gap_with_spin_orbit_eV": 1.44, "least_direct_gap_with_spin_orbit_eV": 1.51, "dimensions_of_bonding": 3, "is_polar": false, "nearest_neighbours_Å": {"Sc–Se": 2.76, "Bi–Se": 2.94, "Rb–Se": 3.36}, "neighbours": {"Rb1": "6 Se (4 at 3.36 and 2 at 3.49 Å) [RbSe₆ octahedron, angles 72 to 108°]", "Rb2": "6 Se (2 at 3.36, 2 at 3.39 and 2 at 3.45 Å) [RbSe₆ octahedron, angles 72 to 105°]", "Bi": "6 Se (2 at 2.94 and 4 at 2.95 Å) [BiSe₆ octahedron, angles 82 to 95°]", "Sc": "6 Se (4 at 2.76 and 2 at 2.78 Å) [ScSe₆ octahedron]", "Se1": "1 Sc at 2.78 Å, 2 Bi at 2.95 Å and 3 Rb (2 at 3.39 and 1 at 3.49 Å)", "Se2": "1 Sc at 2.76 Å, 2 Bi at 2.94 and 2.95 Å and 3 Rb (2 at 3.36 and 1 at 3.45 Å)"}, "lowest_mixture_of_other_formulas": [{"formula": "RbBiSe2", "space_group": "R-3m", "share_of_atoms": 0.667, "formation_energy_eV_per_atom": -0.917, "structure_is_by_analogy": true}, {"formula": "RbScSe2", "space_group": "R-3m", "share_of_atoms": 0.333, "formation_energy_eV_per_atom": -1.867, "structure_is_by_analogy": true}], "energy_above_that_mixture_meV_per_atom": 3}, "notes_on_the_results": {"notes": ["Through its 6 Se, Bi shares edges with 3 Bi and 3 Sc. Through its 6 Se, Sc shares edges with 6 Bi. That count leaves out Rb.", "No moments survive from a start with parallel spins.", "The band gap is indirect, from the zone-boundary point k = (0.5, 0.5, −0.5) to the zone-boundary point k = (0, 0, 0.5). The least direct gap lies at the zone-boundary point k = (0, 0, 0.5). Here k is in the reciprocal axes of the conventional cell."], "on_the_method": {"known_error": "On compounds with a large volume per atom in our tests, it missed measured formation enthalpies by 0.06 eV per atom and volumes by 1.7% on average. Its competing phases and elements may have used any of our builds. Put on one zero, their energies agreed within 0.13 meV per atom in nine of ten, but about one magnetic run in fifty ended in another state."}}, "run_times": {"relaxation_and_ground_state": ["The learned potential PET-MAD, first guess at the structure, which DFT may not use (12 atoms): 12 s on 4 vCPUs (AMD EPYC).", "r²SCAN+rVV10 single point, 2 runs (12 atoms, 3×3×3 k-mesh): 33 s and 34 s (spin-polarised) on 4 vCPUs (Intel Xeon).", "r²SCAN+rVV10 single point (12 atoms, 5×5×5 k-mesh): 9 s on 16 vCPUs (AMD EPYC).", "r²SCAN+rVV10 relaxation (12 atoms, 3×3×3 k-mesh, 5 steps): 9 s on 16 vCPUs (AMD EPYC).", "r²SCAN+rVV10 single point with band energies, 2 runs (12 atoms, 24 k-points): 8 s (bands at 77 k-points) and 8 s (bands at 57 k-points) on 16 vCPUs (AMD EPYC).", "r²SCAN+rVV10+SOC single point with band energies, 2 runs (12 atoms, 3×3×3 k-mesh): 10 s (bands at 10 k-points) and 12 s (with a search for the band edges over many further k-points) on 16 vCPUs (AMD EPYC).", "Together these used 20 vCPU-minutes."]}}